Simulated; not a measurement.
{"formula": "Ba3AsBr2", "space_group": "Immm", "property": "plasma frequency and Fermi velocity", "method": {"name": "r²SCAN+rVV10", "program": "The DFT code and BoltzTraP2 26.3.1", "known_error": "In our tests on 28 metals, its plasma frequencies missed the measured ones by 13% in the median and were mostly too high, most of all in the magnets Fe and FeSn, at 1.7 and 2.6 times the measured."}, "notes": ["BoltzTraP2 interpolated the bands from 408 irreducible k-points. The sums over the Fermi surface are at 300 K, without spin–orbit coupling. The plasma frequency is Drude's, unscreened. All electrons are taken to have one mean free path λ, which isn't calculated. Correlations that make electrons heavier are left out."], "structure": {"cell": {"a": 4.721, "b": 6.598, "c": 14.028}, "sites": [["Ba", "2a", 0, 0, 0], ["Ba", "4i", 0, 0, 0.346], ["As", "2d", 0.5, 0, 0.5], ["Br", "4j", 0.5, 0, 0.1689]], "relaxed_in": "r²SCAN+rVV10", "starting_structure": "a calculated one from the Alexandria database"}, "values": {"plasma_frequency_eV": 3.05, "rms_fermi_velocity_1e5_m_per_s": 6.07, "resistivity_times_mean_free_path_1e-16_ohm_m2": 32.6, "lowest_plasma_frequency_eV": 2.81, "highest_plasma_frequency_eV": 3.23, "resistivity_times_mean_free_path_along_best_axis_1e-16_ohm_m2": 29.9, "resistivity_times_mean_free_path_along_worst_axis_1e-16_ohm_m2": 37.7}, "ground_state": {"method": "r²SCAN+rVV10", "program": "dft", "energy_above_hull_meV_per_atom": 5, "magnetic_order": "none"}, "notes_on_the_results": {"notes": ["The plasma frequency is 3.23 eV along b, 3.10 along c and 2.81 along a, with a root mean square of 3.05. On their own k-mesh, these sums have 0.35 states per eV and atom at the Fermi level.", "The resistivity times λ is 29.9 × 10⁻¹⁶ Ω m² along b, 31.3 along c and 37.7 along a, with a harmonic mean of 32.6.", "The remaining notes are on the crystal's structure and ground state.", "The crystal lies 5 meV per atom above another structure of this formula, one built by analogy with a form of Ba₃AsI₂, in space group C2/m."]}, "run_times": {"this_property": ["r²SCAN+rVV10 single point with band energies (6 atoms, 192 k-points, bands at 65 k-points): 17 s on 4 vCPUs (Intel Xeon).", "r²SCAN+rVV10 single point with band energies, 4 runs (6 atoms, 192 k-points): from 12 s (bands at 159 k-points) to 20 s (bands at 320 k-points) on 16 vCPUs (Intel Xeon), summing to 64 s.", "BoltzTraP2, band interpolation and Boltzmann transport, 3 runs (6 atoms, 3 bands): from 4 s (65 irreducible k-points) to 6 s (408 irreducible k-points) on 4 vCPUs (Intel Xeon), summing to 14 s.", "Together these used 19 vCPU-minutes."]}}